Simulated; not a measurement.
{"formula": "ZnSbF5", "space_group": "P2_1/c", "property": "Mössbauer parameters", "of": {"nucleus": "121Sb"}, "method": {"name": "r²SCAN", "program": "dft", "known_error": "In our tests its isomer shifts missed 16 measured ones by 0.5 mm/s on average, and its quadrupole couplings missed 83 measured ones of various elements, three of them Sb's, by 10% in the median."}, "notes": ["The parameters are for atoms at rest. Velocities are for the γ ray of 37.13 keV. The coupling is eQVzz, for the ground level's tabulated quadrupole moment Q of −543 mb (Stone, IAEA, INDC(NDS)-0833, 2021).", "The isomer shift is against InSb, from the density at the nucleus by a straight line that is fitted to the measured shifts of 16 sites. In our tests that line put InSb itself at +0.47 mm/s, and not at zero. How well it ranks similar crystals hasn't been tested.", "Spin–orbit coupling is left out, which can move the gradients at and beside Sb. In our tests it moved some heavy elements' by next to nothing, and Bi's in Bi₂Se₃ by over half.", "The remaining notes are on the crystal's structure and ground state.", "The gap of a halide in r²SCAN is typically 25 to 35% too narrow, by our tests."], "caution": "The crystal's structure or ground state is in some doubt; see the notes after the results.", "structure": {"cell": {"a": 5.619, "b": 9.998, "c": 8.173, "beta": 121.73}, "sites": [["Zn", "4e", 0.0369, 0.0218, 0.3116], ["Sb", "4e", 0.4487, 0.7246, 0.6708], ["F", "4e", 0.1335, 0.6063, 0.039], ["F", "4e", 0.1982, 0.6799, 0.3926], ["F", "4e", 0.2088, 0.5679, 0.6816], ["F", "4e", 0.3111, 0.0825, 0.8497], ["F", "4e", 0.3515, 0.1484, 0.442]], "relaxed_in": "r²SCAN", "starting_structure": "a calculated one from the Alexandria database"}, "values": {"sites": {"Sb": {"isomer_shift_mm_per_s": -8.03, "quadrupole_coupling_mm_per_s": 10.75, "Vzz_1e21_V_per_m2": -24.5, "asymmetry": 0.04, "Vzz_axis": "at 23° to its shortest bond (to F)"}}}, "ground_state": {"method": "r²SCAN", "program": "dft", "energy_above_hull_meV_per_atom": 35, "magnetic_order": "none"}, "notes_on_the_results": {"notes": ["By Löwdin's projections, Sb's valence shell holds 1.83 s and 1.43 p electrons, of which the p orbital along the axis of Vzz holds 0.59 electrons, and the two across it 0.42 each on average. These counts move charge from anions to cations, so they compare only between sites with like neighbours, and to about 0.03 electron. In our tests an imbalance of under 0.2 electron followed the gradient poorly. In a few test crystals an s electron was worth about −19 mm/s of shift, and a p electron +1.", "The remaining notes are on the crystal's structure and ground state.", "Learned potentials relaxed some other structures of this formula and put them higher, and DFT didn't calculate them, so one may still be lower."]}, "run_times": {"this_property": ["r²SCAN single point with electric field gradients (28 atoms, 108 k-points): 16 s on 16 vCPUs (AMD EPYC).", "r²SCAN single point (28 atoms, 108 k-points): 21 s on 16 vCPUs (AMD EPYC).", "Together these used 9.9 vCPU-minutes."]}}